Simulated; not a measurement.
{"defect": "interstitial O", "place": "3.8 Å from the electrode's outer plane at interface 1, in the amorphous Al₂O₃", "stack": "amorphous Al₂O₃ between Mo(110) electrodes", "series": ["Interstitial O, in a stack of amorphous Al₂O₃ between Mo(110) electrodes, by its depth"], "model": "The clean cell has 245 atoms and an area of 112 Å², with sides of 10.3 and 10.9 Å. It repeats the electrode and the oxide with no vacuum, so it's a shorted capacitor with two interfaces, whose outer planes of metal are 18.4 Å apart. The electrode is 5 atomic planes of bcc Mo(110). It has r²SCAN's lattice. The oxide has its exact formula, with no further oxygen for the electrode. So thin a glass lies partly in layers along the electrodes. The learned potential PET-MAD melted the oxide and cooled it over 19 ps to its bulk's density, with springs that kept the electrode whole and the layers from mixing. r²SCAN took the lowest of 3 such stacks, moved oxygen between its faces and its middle to let out a frozen charge, tried 56 local disturbances on it (none of the last round lowered it by over 0.06 eV), and relaxed its atoms and period. It is one model, and a real interface has many structures. A barrier comes from a straight line through the oxide's inner potentials, extended towards the metal, though in a glass they can bend. ", "method": "Plane-wave PAW DFT, with waves that fade out about a cutoff of 510 eV and end at 561, a shifted 2×2×1 k-mesh and 0.2 eV of Gaussian smearing, extrapolated to none. The meta-GGA r²SCAN and the screened hybrid HSE06 each relaxed all the atoms, and the meta-GGA LAK is a single point on r²SCAN's structures. Each functional's last run had a search for lower electronic states, and a free spin unless a note says otherwise. A hybrid gives the oxide the widest gap of these, and is the least suited to the metal. The learned potential PET-MAD relaxed 29 starts at this site. r²SCAN relaxed 3 of the resulting forms, and then the lowest with its ions moved as for a higher and a lower charge. HSE06 began from r²SCAN's lowest, from any near rival of another charge, and with those moves if a level lay near the Fermi level. Before r²SCAN's lowest form was chosen, another learned potential relaxed 64 distortions of the best so far, and r²SCAN relaxed 3 of the new forms that it gave. The lattice is the clean stack's. Every formation energy includes r²SCAN's step to a 4×4×1 mesh, which is +0.01 eV. The oxide's band edges are its bulk's in the same functional, lined up by the potential at its inner atoms. A glass's lie in the tails of its bands. The cell is neutral, so any charge on the defect comes from the electrodes, whose Fermi level sets it. Every value is for this cell's 8.9 × 10¹³ defects per cm², with no correction to a lone defect. Inside the oxide that density favours smaller charges, lowers a positive defect's levels and raises a negative one's. No value has vibrations or temperature.", "known_errors": "Against 10 measured barriers for electrons, in stacks with stoichiometric interfaces, HSE06 was 1.34 eV off on average (42% of their size), mostly too low. That failed our check, as it did no better between like cases than predicting no change. Against 8 measured barriers for electrons, in stacks with oxidised interfaces, HSE06 was 0.80 eV off on average (25% of their size), mostly too low. That failed our check, as it did no better between like cases than predicting no change. A defect's shift of the barrier had the measured sign in 9 of 9 cases in HSE06, as a median over sites, though 7 of those medians were under 0.1 eV. No formation energy or size of a shift was checked. Where this model's barriers differ from a real gate's, a defect inside the oxide can take another charge there, and its energy differs by about its charge times that. In r²SCAN, doubling the cell's area (at one k-point) lowered the formation energies of charged defects inside the oxide by 0.07 to 0.21 eV in HfO₂ (four cases, averaging 3.5% of their mean size) and by 0.4 to 0.5 eV in SiO₂ (three, 23%). It moved two in amorphous Al₂O₃ by −0.1 and +0.7 eV, the second of which had rebuilt the small cell's glass, and two at an interface by up to 0.06 eV. A harder search, from other random starts, agreed within 0.02 eV in 22 of 23 sampled cases, and lowered one O vacancy in a glass by 1.4 eV (23%). Both used only PET-MAD. Further starts from another learned potential lowered 5 of 50 cases by over 0.1 eV, by a median of 0.4 eV (19%) and up to 4.8, and the method says whether this case had those. No search annealed, so a lower form can still be missed, above all in a glass.", "notes": ["In r²SCAN O110 has left its site, 2.2 Å from the electrode's outer plane at interface 1, for a place 1.8 Å away and 1.3 Å from the electrode's outer plane at interface 1. So the values are of the defect together with that rearrangement.", "In HSE06 and r²SCAN the bonding also changed over 5 Å from the defect (Al116–O178), which is particular to this model, and the bands' shifts include that dipole.", "The barrier's shift is this form's, and not the defect's in general. In r²SCAN another form is 0.01 eV higher, and at this cell's density shifts it by +0.55 eV instead of −0.05.", "Only places within 3 to 4 Å of one void were tried, and in a glass a search from 1 Å away has ended half an eV apart.", "In LAK the program warned that some Bader basins are unstable, as they can be in a metal, so those atoms' charges are less sure."], "conventions": "A formation energy exchanges atoms with O₂ molecules. Edges and peaks count from the Fermi level, and the near atoms' places from the defect, with z rising through the oxide from interface 1 to 2. The barrier runs from the Fermi level to the oxide's conduction edge, and HSE06's is for its own relaxed stack. The bands' shift fades towards a far electrode because the two are shorted. The barrier's shift follows that of the bands back to the nearer interface, and a positive one raises the electrode's effective work function. A peak is one in the density of Kohn–Sham states on the oxide's atoms near the defect, between −5 and +2.8 eV, and isn't a charge transition level. An orbital of both spins that lay wholly on those atoms would count as two states.", "formation_energy_eV": {"HSE06": -2.45, "LAK": -2.67, "r²SCAN": -2.82}, "electron_barrier_of_the_clean_interface_eV": {"HSE06": 1.84, "LAK": 1.63, "r²SCAN": 1.53}, "shift_of_that_barrier_eV": {"HSE06": -0.02, "LAK": -0.08, "r²SCAN": -0.05}, "agreement_of_the_functionals": {"formation_energy": "the same sign in all, with a spread of 0.37 eV, or 14% of its mean size", "shift_of_the_barrier": "within 0.02 eV of zero in some, with a spread of 0.06 eV"}, "relaxed_structure": {"HSE06": {"bonds_angstrom": {"O246": {"Al222": 1.75, "Al128": 1.94, "Al125": 1.95}}, "new_bonds_between_host_atoms_angstrom": {"Mo79–O110": 2.09, "Mo80–O110": 2.22, "O83–Al128": 1.88, "O90–Al160": 1.9, "O94–Al141": 2.27, "Al116–O178": 1.89}, "broken_bonds_angstrom": {"Mo67–Al222": 3.92, "Mo80–Al222": 3.37, "O83–Al129": 2.53, "O90–Al136": 2.85, "O110–Al125": 3.35, "Al128–O178": 3.81, "O201–Al243": 3.02}, "largest_move_of_a_host_atom_angstrom": {"within 5 Å": 1.74, "beyond": 0.6}, "near_atoms_angstrom": {"O246": [0.0, 0.0, 0.0], "Al222": [-0.81, -1.33, -0.8], "Al128": [0.53, -0.11, 1.87], "Al125": [1.69, -0.81, -0.55], "Al238": [-1.49, 1.84, -0.39], "O191": [0.67, -2.33, -0.74], "O217": [2.1, -0.85, 1.18], "O103": [2.44, 0.8, -0.87], "O211": [-0.86, -1.35, 2.2], "O115": [0.11, 2.72, -0.17], "O83": [0.17, 1.68, 2.29], "O110": [-1.03, -0.98, -2.49], "O201": [-2.82, 0.39, -0.59], "Al180": [1.73, 2.36, -0.76], "O130": [-2.18, 1.61, 1.4], "O90": [-2.08, -2.32, -0.17], "O169": [-1.38, 1.76, -2.32]}}, "r²SCAN": {"bonds_angstrom": {"O246": {"Al222": 1.76, "Al128": 1.95, "Al125": 1.96}}, "new_bonds_between_host_atoms_angstrom": {"Mo79–O110": 2.08, "Mo80–O110": 2.22, "O83–Al128": 1.9, "O90–Al160": 1.9, "Al116–O178": 1.89, "O126–Al136": 2.1}, "broken_bonds_angstrom": {"Mo67–Al222": 3.96, "Mo80–Al136": 3.47, "Mo80–Al222": 3.37, "O83–Al129": 2.38, "O90–Al136": 2.85, "O110–Al125": 3.33, "Al128–O178": 3.78, "O201–Al243": 3.01}, "largest_move_of_a_host_atom_angstrom": {"within 5 Å": 1.77, "beyond": 0.58}}}, "other_minima_without_the_electronic_search": {"HSE06": [{"eV_higher": 0.11, "bonded_to": "three Al"}], "r²SCAN": [{"eV_higher": 0.22, "bonded_to": "three Al"}, {"eV_higher": 0.27, "bonded_to": "four Al"}, {"eV_higher": 0.3, "bonded_to": "four Al"}, {"eV_higher": 3.86, "bonded_to": "one Al and one O"}]}, "electrons": {"HSE06": {"oxide_edges_nearest_the_defect_in_the_clean_stack_eV": {"valence": -3.61, "conduction": 1.83}, "those_edges_as_the_layer_of_defects_shifts_them_eV": {"valence": -3.61, "conduction": 1.83}, "peaks_that_it_adds_in_that_gap": "none found", "bader_electrons_gained_by_the_electrode": -1.38, "bader_charges": {"O246": -1.73, "Al222": 2.56, "Al128": 2.59, "Al125": 2.57}, "their_changes_from_the_clean_stack": {"Al222": 0.38, "Al128": 0.01, "Al125": -0.01}, "spin_on_the_near_atoms_muB": 0.0, "shift_of_the_oxide's_bands_eV_by_distance_from_that_interface": {"5 Å": -0.01, "8 Å": -0.01, "10 Å": -0.02, "12 Å": 0.02, "15 Å": -0.01}}, "LAK": {"oxide_edges_nearest_the_defect_in_the_clean_stack_eV": {"valence": -2.88, "conduction": 1.6}, "those_edges_as_the_layer_of_defects_shifts_them_eV": {"valence": -2.96, "conduction": 1.52}, "peaks_that_it_adds_in_that_gap": "none found", "bader_electrons_gained_by_the_electrode": -1.49, "bader_charges": {"O246": -1.74, "Al222": 2.58, "Al128": 2.6, "Al125": 2.58}, "their_changes_from_the_clean_stack": {"Al222": 0.39, "Al128": 0.01, "Al125": -0.01}, "spin_on_the_near_atoms_muB": 0.0, "shift_of_the_oxide's_bands_eV_by_distance_from_that_interface": {"5 Å": -0.12, "8 Å": -0.03, "10 Å": -0.02, "12 Å": 0.01, "15 Å": -0.01}}, "r²SCAN": {"oxide_edges_nearest_the_defect_in_the_clean_stack_eV": {"valence": -2.86, "conduction": 1.51}, "those_edges_as_the_layer_of_defects_shifts_them_eV": {"valence": -2.92, "conduction": 1.45}, "peaks_that_it_adds_in_that_gap": "none found", "bader_electrons_gained_by_the_electrode": -1.37, "bader_charges": {"O246": -1.73, "Al222": 2.58, "Al128": 2.59, "Al125": 2.58}, "their_changes_from_the_clean_stack": {"Al222": 0.39, "Al128": 0.01, "Al125": -0.01}, "spin_on_the_near_atoms_muB": 0.0, "shift_of_the_oxide's_bands_eV_by_distance_from_that_interface": {"5 Å": -0.09, "8 Å": -0.02, "10 Å": 0.0, "12 Å": 0.02, "15 Å": -0.01}}}, "run_times": ["search of the defect's forms with the learned potential PET-MAD (246 atoms): 356 s on 16 vCPUs (Intel Xeon).", "relaxation with r²SCAN, 10 runs (245 to 246 atoms): 64 to 1,806 s each on 16 vCPUs (AMD EPYC, AMD EPYC 9755, Intel Xeon, Intel Xeon 6975P-C, Intel Xeon Platinum 8375C).", "single point with r²SCAN, 5 runs (245 to 246 atoms): 315 to 1,984 s each on 16 vCPUs (AMD EPYC, AMD EPYC 9755, Intel Xeon, Intel Xeon 6975P-C).", "relaxations with a learned potential, and not DFT (246 atoms): 13 s on one shared H100.", "single point with HSE06, 2 runs (245 atoms): 130 to 140 s each on one H200.", "relaxation with HSE06 (245 atoms): 34 s on one H200.", "relaxation with HSE06, 2 runs (246 atoms): 1,947 to 2,670 s each on 32 vCPUs (AMD EPYC 9755, Intel Xeon).", "run in the DFT code that needed a larger machine, 2 runs (246 atoms): 2,373 to 5,649 s each on 32 vCPUs (AMD EPYC, AMD EPYC 9755).", "single point with HSE06 (246 atoms): 5,202 s on 60 vCPUs (AMD EPYC).", "single point with HSE06 (246 atoms): 149 s on one H100.", "relaxation with HSE06 (245 atoms): 28 s on one H100.", "single point with LAK, 3 runs (245 to 246 atoms): 856 to 4,505 s each on 16 vCPUs (AMD EPYC, AMD EPYC 9755, Intel Xeon)."]}